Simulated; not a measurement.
{"fragment": "CoCp2", "formula": "CoC10H10", "covered_by": "CH3*, 8 in the cell, or 5.1 a nm²", "abbreviations": {"Cp": "cyclopentadienyl, C5H5"}, "face": "CoSi(100)", "about": "Part of a network of reactions for the thermal atomic layer deposition of CoSi on itself. The slab was cut from the crystal at rev-vdW-DF2's lattice (a = 4.419 Å), and is 7.5 Å thick, with its lowest 50% of atoms held and Co and Si outermost. In rev-vdW-DF2 it had the lowest surface energy, by only 1 to 3%, of 29 endings of 6 low-index faces that aren't polar, each in its smallest cell, at chemical potentials midway between those of the film's equilibria with its two neighbouring solids. In rev-vdW-DF2's tests of this slab with Cl, CO and an adatom, a finer k-mesh than the energies' moved an energy of adsorption by up to 0.008 eV (0.5%), a wider cell (where the site was the same) by 0.005 eV (0.3%), and more held layers by 0.01 eV (0.7%), where the percentages are of those energies' mean size. The clean slab has no moment in rev-vdW-DF2, but r²SCAN+rVV10 has a magnetic state that is 20 meV an atom lower, which isn't used.", "method": "Plane-wave PAW DFT in our DFT code. rev-vdW-DF2 made the structures and vibrations, from starts that learned potentials proposed, and r²SCAN+rVV10, optB88-vdW and RPBE are single points on those structures. optB88-vdW is close kin to rev-vdW-DF2, so their agreement shows little. RPBE has no dispersion, so it binds large fragments too weakly, to the slab and to each other. A star marks what is adsorbed. Energies are electronic, with no zero-point energy unless they say so. PET-MAD ran with D3 dispersion. The slab is Co64Si64, with its lowest 64 atoms held, in a cell of 1.56 nm² by 27.5 Å, with a dipole correction. Its k-mesh is 2×2 shifted for structures and 2×2 shifted for energies, which are extrapolated from a Gaussian smearing of 0.2 eV. Each energy had a search for lower electronic states. rev-vdW-DF2's also tested for a magnet, and the other methods have spin only where it found one. In a bond or a structure the slab's atoms are marked (s) and the layer's (l), and z is from the slab's highest atom under the layer alone. Atoms count as bonded within 1.22 times the sum of their covalent radii plus 0.1 Å, and hollows of different stacking aren't told apart. Wavenumbers are with the slab held still, so by the reduced mass the stretch of a bond to one of its atoms is too low, by up to about half where that atom is much the lighter. The layer is held still too, so the stretch of a heavy atom's bond to one of its light atoms can be several times too low. The layer's copies are spectators, and whatever the equation names is added to them. Every structure has that same count, which stay whole on the slab but are arranged anew, and its energy is taken against the layer alone, as its own search arranged it, which needn't be the lowest way. What is added can squeeze the spectators into the rest of a small cell, which can cost more than on a wide face at this coverage. Only a metal atom that is added, bare or in a complex, may bond to spectators, and not if one of its ligands is their like. Any other bond to one counts as another species, and so as another step. Whether such a layer would form, or last at a process's temperature, isn't tested here.", "the_layer_alone_in_rev-vdW-DF2": {"copies_by_their_bonds": {"C to 1 Co and 1 Si; H to 1 Co": 8}}, "known_errors": ["Against 9 binding energies of H, O and small molecules on Ru, Rh and Ir, derived from measurements, the mean absolute error was 0.33 eV (29% of the mean size) in rev-vdW-DF2, 0.49 (43%) in r²SCAN+rVV10, 0.33 (29%) in optB88-vdW and 0.29 (25%) in RPBE. In rev-vdW-DF2, all of them were too strong. RPBE's error is mostly that of NH₃ and two alkanes, which it binds too weakly or not at all. In rev-vdW-DF2, 7 differences between them of over 0.2 eV (0.61 on average) were 25% off, and 100% had the right sign. So rev-vdW-DF2 missed our pass mark (0.2 eV and 25%, with differences under 50% off and 85% right in sign). Trends between faces are barely tested. No measured case had a halogen, a precursor or a large ligand, or was on Mo or a compound.", "In all 26 whole reactions that were checked against tabulated enthalpies (of metal halides, carbonyls and RuO₄), all four methods put the way from the gaseous precursor to the film too far uphill, by a mean 1.6 to 1.9 eV a molecule (47% to 57% of the mean size). Their spread doesn't show this error, and how it's shared among the steps is unknown.", "That check is of clean faces. Among spectators only two values were checked, water's binding among O on Ru and CO's barrier to burning among O on Rh (with 0.44 of a layer, against the measured 0.5), and the mean absolute error was 0.18 eV (20% of the mean size) in rev-vdW-DF2, 0.33 (37%) in r²SCAN+rVV10, 0.18 (21%) in optB88-vdW and 0.27 (30%) in RPBE. These are too few for a pass.", "A lower arrangement may exist. A fragment that is no step's reactant has seldom had such a start.", "Of 161 random states and tops on covered faces, a search twice as long from another seed found one lower by over 0.1 eV for 29 (18%), by 1.12 eV at most, and only a higher one for 25. It found one for 1 of the 2 that had none.", "In 14 random cases with no spin in the narrower cells, VASP's r²SCAN+rVV10 gave the saddles' heights over their two ends within 0.008 eV of this program's on average (1.0% of their mean size), and 0.04 eV at worst."], "search": "The learned potential PET-MAD relaxed 56 starts, and then 32 changes to the lowest. The starts brought the free molecule down onto the layer or into a hole in it, or took its poses from the clean face, so a lower form may lie behind a barrier. Another learned potential relaxed the lowest again. DFT relaxed 5 of the proposed structures. The given state is from one that was taken from the path of a step.", "reaction": "CoCp2(g) → CoCp2*", "its_energy_eV": {"covered": {"rev-vdW-DF2": -0.84, "r²SCAN+rVV10": -0.64, "optB88-vdW": -1.02, "RPBE": 0.73, "range": "1.75 eV, 217% of their mean size (0.38 eV without RPBE)", "signs": "differ, but only by RPBE's"}, "clean": {"rev-vdW-DF2": -1.41, "r²SCAN+rVV10": -1.33, "optB88-vdW": -1.4, "RPBE": -0.28}}, "rise_from_the_clean_face_eV": {"rev-vdW-DF2": 0.57, "r²SCAN+rVV10": 0.69, "optB88-vdW": 0.38, "RPBE": 1.01, "range": "0.63 eV, 95% of their mean size (0.31 eV without RPBE)", "signs": "agree"}, "in_rev-vdW-DF2": {"bonded": "C to 1 Co; H to 1 Co", "bonded_on_the_clean_face": "C to 1 Co (×2)", "bonds_to_the_slab_Å": {"C18–Co(s)": [2.05], "H19–Co(s)": [1.67]}, "own_bonds_Å": {"Co1–C2": 2.04, "Co1–C4": 2.07, "C2–C4": 1.44, "Co1–C6": 2.06, "C4–C6": 1.42, "Co1–C8": 2.05, "C6–C8": 1.44, "Co1–C10": 2.07, "C2–C10": 1.43, "C8–C10": 1.43, "Co1–C12": 2.03, "Co1–C14": 2.03, "C12–C14": 1.43, "Co1–C16": 2.03, "C14–C16": 1.43, "Co1–C18": 2.19, "C16–C18": 1.45, "C18–H19": 1.17, "Co1–C20": 2.05, "C12–C20": 1.43, "C18–C20": 1.45}, "bader_charge_e": 0.29, "bader_charges_e": {"Co1": 0.69, "C2": -0.11, "C4": -0.1, "C6": -0.1, "C8": -0.1, "C10": -0.1, "C12": -0.09, "C14": -0.09, "C16": -0.11, "C18": -0.16, "C20": -0.1}, "work_function_eV": {"the_layer_alone": 3.96, "with_it": 3.22}, "wavenumbers_cm-1": "33 34 42 66 69 123 147 184 195 304 316 357 396 418 467 541 551 571 573 767 793 799 810 816 819 821 830 837 859 877 887 897 902 971 988 999 1016 1036 1042 1045 1086 1108 1180 1243 1275 1288 1332 1341 1373 1377 1396 1398 1411 2170 3108 3117 3127 3128 3133 3136 3142 3145 3154", "to_the_nearest_spectators_Å": ["H21–H(l) 2.39", "H17–H(l) 2.47", "H21–H(l) 2.52"], "structure_Å": "Co1 0.00 0.00 3.98; C2 1.89 0.27 4.71; H3 2.44 1.21 4.66; C4 1.02 -0.14 5.78; H5 0.80 0.44 6.67; C6 0.46 -1.40 5.42; H7 -0.26 -1.96 6.00; C8 1.00 -1.78 4.14; H9 0.75 -2.68 3.59; C10 1.91 -0.76 3.72; H11 2.46 -0.75 2.78; C12 -1.36 1.51 4.01; H13 -1.49 2.23 4.81; C14 -2.01 0.24 3.89; H15 -2.73 -0.18 4.59; C16 -1.53 -0.39 2.70; H17 -1.81 -1.38 2.35; C18 -0.69 0.54 1.97; H19 0.27 0.12 1.44; C20 -0.49 1.65 2.88; H21 0.17 2.50 2.69; Co(s) -0.40 0.42 -0.06; H(l) 2.30 1.62 2.09; H(l) -3.50 -3.03 1.62; H(l) -0.78 4.77 2.16"}, "notes_on_the_results": {"doubts": ["CoCp2* on the clean face has a moment, but r²SCAN+rVV10 would make the whole slab a magnet. So that method ran without spin, and its energy includes rev-vdW-DF2's change with spin, of -0.00 eV."]}, "run_times": ["a search for a fragment's layers with the learned potential PET-MAD (224 atoms): 8,632 s on 16 vCPUs (AMD EPYC).", "anneals by molecular dynamics, and relaxations with a learned potential, and not DFT (160 atoms): 104 s on one shared H100.", "relaxations with a learned potential, and not DFT, 2 runs (160 to 181 atoms): 1 to 2 s each on one shared H100.", "rev-vdW-DF2 relaxation of a slab in our DFT code, 9 runs (160 to 181 atoms): 235 to 2,969 s each on 16 vCPUs (AMD EPYC, Intel Xeon).", "rev-vdW-DF2 single point on a slab in our DFT code, with a search for lower electronic states, 5 runs (160 to 181 atoms): 142 to 5,183 s each on 16 vCPUs (AMD EPYC, Intel Xeon).", "a search for a fragment's poses with the learned potential PET-MAD (149 atoms): 1,443 s on 16 vCPUs (AMD EPYC).", "a search for a fragment's poses among spectators with the learned potential PET-MAD (181 atoms): 849 s on 16 vCPUs (AMD EPYC).", "r²SCAN+rVV10 single point on a slab in our DFT code, with a search for lower electronic states, 2 runs (160 to 181 atoms): 416 to 716 s each on 16 vCPUs (Intel Xeon).", "optB88-vdW single point on a slab in our DFT code, with a search for lower electronic states, 2 runs (160 to 181 atoms): 58 to 88 s each on 16 vCPUs (AMD EPYC, Intel Xeon).", "RPBE single point on a slab in our DFT code, with a search for lower electronic states, 2 runs (160 to 181 atoms): 51 s each on 16 vCPUs (AMD EPYC).", "rev-vdW-DF2 force constants of an adsorbate by finite differences in our DFT code, 4 runs (181 atoms): 1,132 to 3,421 s each on 16 vCPUs (AMD EPYC, Intel Xeon)."]}